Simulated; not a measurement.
{"formula": "SrCaSnN", "space_group": "Cmcm", "property": "surface energy and work function", "of": {"face": "(0 1 0)", "terminations": ["Sn, with Sn at 1.71 Å beneath it as cut", "Sr, with N at 1.74 Å beneath it as cut"]}, "method": {"name": "r²SCAN on a slab", "program": "dft", "known_error": "In our r²SCAN tests, work functions were 0.2 eV too low on average and up to 0.7 (37 faces of 16 crystals), and five elements' mean surface energies within 21% of measurement; compounds' are untested."}, "notes": ["The surface stress is rough: in our test on one face of a metal, it went from 0.8 to 1.9 N/m with the mesh and the thickness.", "The slab's two sides differ, so its energy and stress are their means, and any pair of numbers is in the order of the terminations.", "The slab is bare and stoichiometric. A learned potential (PET-OMat) chose its cut and starting positions, from which r²SCAN relaxed it, with its middle held. A reconstruction may have been missed, and no other thickness was tried.", "The values leave out spin–orbit coupling."], "values": {"mean_surface_energy_J_per_m2": 0.92, "work_function_eV": [4.68, 2.81], "mean_tensile_surface_stress_averaged_over_directions_N_per_m": 0.9, "outer_atoms_move_out_from_slab_middle_A": [{"Sn": 0.04}, {"Sr": 0.0}]}, "structure": {"cell": {"a": 3.7, "b": 21.02, "c": 4.893}, "sites": [["Sr", "4c", 0, 0.1194, 0.25], ["Ca", "4c", 0, 0.2778, 0.25], ["Sn", "4c", 0, 0.4592, 0.25], ["N", "4c", 0, 0.7022, 0.25]], "relaxed_in": "r²SCAN", "starting_structure": "a calculated one, made by putting other elements into a structure from the Materials Project or the Crystallography Open Database and relaxing it with the learned potential PET-OMat", "slab": {"atoms": 8, "thickness_A": 10.5, "surface_cell": {"a": 3.7, "b": 4.89, "gamma": 90.0}}}, "ground_state": {"method": "r²SCAN", "program": "dft", "energy_above_hull_meV_per_atom": 38, "magnetic_order": "none"}, "notes_on_the_results": {"notes": ["The cut breaks 33.1 Sr–Sn (3.48 to 3.84 Å) bonds per nm², besides 5.5 Ca–Sn (3.81 Å) contacts, for the two new faces together.", "Another cut of this face gives 0.89 J/m², as the mean of its two sides."]}, "run_times": {"this_property": ["The learned potential PET-OMat, first guess at the structure, which DFT may not use (8 atoms): 9 s on 4 vCPUs (AMD EPYC).", "The learned potential PET-OMat, screening and relaxations of candidate slabs, 3 runs (at most 112 atoms): from 31 s (1 face) to 3.9 min (14 faces) on 16 vCPUs (AMD EPYC), summing to 5.2 min.", "r²SCAN relaxation in a fixed cell, 4 runs (cell with vacuum): from 21 s (8 atoms, 80 k-points, 5 steps) to 88 s (24 atoms, 40 k-points, 5 steps) on 16 vCPUs (Intel Xeon), summing to 3.4 min.", "r²SCAN single point, 7 runs: from 22 s (8 atoms, 1,152 k-points) to 97 s (32 atoms, 48 k-points, cell with vacuum) on 16 vCPUs, summing to 5.5 min.", "r²SCAN single point (8 atoms, 180 k-points, cell with vacuum): 50 s on 4 vCPUs (Intel Xeon).", "Together these used 3.8 vCPU-hours.", "These runs were for 4 cuts of its faces together."]}}